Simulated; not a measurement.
{"formula": "HfSnTe4", "space_group": "Cmc2_1", "property": "spontaneous polarisation and its reversal", "method": {"name": "r²SCAN+rVV10, with a search for a non-polar structure from which the Berry phase could be followed, at 0 K", "program": "The DFT code, with our own scripts for that search", "known_error": "The error of these figures isn't known, since our tests against measurement counted no such run."}, "notes": ["Of two far references that were found, DFT was given only the one that a learned potential, PET-OMat, chose after relaxing each itself. No value here is the potential's.", "References were sought only in the crystal's primitive cell. An antipolar order that needs a larger cell wasn't tried, and could lie far lower, even below the crystal.", "The search can miss a real ferroelectric, as in our tests it did NaNO₂, which reverses by turning its groups.", "The values leave out spin–orbit coupling.", "The remaining notes are on the crystal's structure and ground state.", "The ground state's two gaps alone don't show whether spin–orbit coupling has inverted the bands."], "caution": "Some of these results are doubtful; see the notes after them.", "values": {"spontaneous_polarisation_μC_per_cm2": null, "switching_barrier_upper_bound_meV_per_atom": null, "polar_well_depth_upper_bound_meV_per_atom": null, "ideal_switching_field_upper_bound_MV_per_cm": null}, "structure": {"cell": {"a": 4.059, "b": 16.396, "c": 11.436}, "sites": [["Hf", "4a", 0, 0.1497, 0], ["Sn", "4a", 0, 0.2758, 0.1882], ["Te", "4a", 0, 0.1096, 0.7384], ["Te", "4a", 0, 0.2274, 0.4307], ["Te", "4a", 0, 0.3991, 0.6821], ["Te", "4a", 0, 0.4816, 0.4741]], "relaxed_in": "r²SCAN+rVV10", "starting_structure": "a calculated one from the Alexandria database"}, "ground_state": {"method": "r²SCAN+rVV10", "program": "dft", "energy_above_hull_meV_per_atom": 22, "magnetic_order": "none"}, "notes_on_the_results": {"notes": ["This run failed a check, so its figures are only in these notes, as calculated, and aren't given as values. The non-polar structure that was found is so distant that, without a firm path to it, it says little of the polar well.", "No polarisation or barrier is given. The reference is a non-polar structure halfway to the reversed crystal, but it has no gap, or one under 0.15 eV, in r²SCAN+rVV10 (whose gaps are usually too narrow). Each atom is taken straight to a nearby place of its kind in the reversed copy, so routes on which a group turns far, and most on which layers slide, aren't tried.", "Relaxed with its symmetry held, the reference has space group Cmcm, and came out 85.8 meV per atom above the crystal.", "With its own axes and origin, it has a = 4.014 Å, b = 15.228 Å and c = 12.506 Å, with Hf at 4c (0, 0.3754, 0.25), Sn at 4a (0, 0, 0), Te at 4c (0, 0.0154, 0.25), Te at 4c (0, 0.7456, 0.25) and Te at 8f (0, 0.3576, 0.0197).", "The search found only far references, which take a large shear, or a shift of over 1.2 Å for some atom or 0.56 Å as a root mean square. A real crystal may well not switch by so long a route.", "The remaining notes are on the crystal's structure and ground state.", "In r²SCAN+rVV10, a gap as narrow as this crystal's is often half the real one, or less."]}, "run_times": {"this_property": ["The learned potential PET-OMat, screening of polarisation-switching paths (12 atoms, 2 paths): 18 s on 4 vCPUs (AMD EPYC).", "r²SCAN+rVV10 relaxation, 3 runs (12 atoms): from 26 s (240 k-points, 5 steps) to 72 s (81 k-points, 14 steps) on 16 vCPUs, summing to 2.1 min.", "Together these used 36 vCPU-minutes."]}}